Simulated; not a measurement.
{"material": "amorphous In₀.₆Si₀.₄O₁.₇ on 4H-SiC", "family": "amorphous insulators on GaN and silicon carbide", "design": {"channel": "4H-SiC", "host": "In", "guest": "Si", "share": 0.4, "nitrogen": 0}, "what": "one periodic stack of amorphous In₀.₆Si₀.₄O₁.₇ and 4H-SiC(0001), with two interfaces", "formula": "In24C120H24O80Si136", "method": "Quenched from the melt with the learned potential PET-MAD, and partly relaxed in r²SCAN with the channel's inner planes held. The barriers use this stack's line-up, HSE06 edges for the channel, and dielectric-dependent PBE0 edges for the vibrating glass. The channel is two mirrored halves, whose backs are capped with hydrogen and face each other across a gap.", "check_against_measurements": {"summary": "Barriers for holes were compared with 18 photoemission values from three groups, mostly of simple oxides on GaN. A change of insulator within one group's values was 0.63 eV off, against 1.03 eV for predicting no change, but among the metal oxides alone it was hardly better than predicting no change. Barriers for electrons failed the same check (1.6 eV off, no better than no change), and oxynitrides, the interface's own dipole and the other properties are unchecked.", "properties": {"barrier for holes": {"bar": "missed, with an error in a change of 0.63 eV, where 0.5 was allowed and predicting no change gives 1.03", "least_change_taken_as_resolved": "0.65 eV"}}, "failed": {"barrier for electrons": "an error in a change of 1.63 eV, against a bar of 0.50 and 1.60 for predicting no change"}}, "known_limit": "Against 12 measured cases on GaN and SiC, ten of this method's conduction edges were within about 0.8 eV, as often high as low. MgO's was about 3 eV too low, and that of an oxide of Al and Ti 1.5 eV too high. So a change in the barrier for electrons between insulators was no better than predicting none.", "caveats": ["By our own rule, a cell is partly crystallised if its cations' strongest Bragg peak is over half a perfect crystal's. Glassy ones have 0.15 to 0.4 of it, and some lie between.", "The hybrid's gaps of these glasses can miss those of real films by about 2 eV either way. Silica's is 9.9 eV against a measured 8.9 (Afanas'ev and Stesmans, 2000), and MgO's barriers on GaN are 2.3 eV for holes and 0.1 for electrons, against a measured 1.2 and 2.8 (Supardan and colleagues, 2019)."], "quench_ps": 14.1, "partly_crystallised": false, "strongest_bragg_peak_of_the_cations": 0.212, "barriers_ev": {"electrons": -1.801, "holes": 3.242}, "r2scan_gap_at_one_k_point_ev": 0.435, "largest_force_left_ev_angstrom": 0.139, "structure_from_learned_potential": {"lattice_angstrom": [[9.228, 5.328, 0.0], [-9.228, 5.328, 0.0], [0.0, 0.0, 45.182]], "sites_fractional": [["Si", 0.997, 0.5016, 0.6073], ["Si", 0.1683, 0.832, 0.6055], ["Si", 0.9984, 0.0012, 0.6087], ["Si", 0.1725, 0.3429, 0.6088], ["Si", 0.3322, 0.6646, 0.6044], ["Si", 0.3362, 0.1726, 0.6091], ["Si", 0.5012, 0.507, 0.6053], ["Si", 0.6624, 0.8347, 0.606], ["Si", 0.4968, 0.9997, 0.606], ["Si", 0.6676, 0.3358, 0.6069], ["Si", 0.8347, 0.6723, 0.6068], ["Si", 0.8288, 0.1642, 0.6078], ["C", 0.1646, 0.6648, 0.592], ["C", 0.3324, 0.005, 0.593], ["C", 0.1677, 0.1706, 0.5954], ["C", 0.3332, 0.5007, 0.5908], ["C", 0.4963, 0.8341, 0.5915], ["C", 0.4996, 0.3361, 0.5935], ["C", 0.6688, 0.6705, 0.5921], ["C", 0.8339, 0.0012, 0.5931], ["C", 0.6653, 0.1672, 0.5926], ["C", 0.8328, 0.5036, 0.5929], ["C", 0.0023, 0.8372, 0.593], ["C", 0.9995, 0.3338, 0.5947], ["Si", 0.1659, 0.6659, 0.5506], ["Si", 0.3332, 0.0017, 0.5511], ["Si", 0.1669, 0.1674, 0.5521], ["Si", 0.3329, 0.4996, 0.5502], ["Si", 0.4994, 0.8336, 0.5505], ["Si", 0.4993, 0.333, 0.5513], ["Si", 0.6673, 0.6673, 0.5508], ["Si", 0.8338, 0.0004, 0.5513], ["Si", 0.6666, 0.1665, 0.5511], ["Si", 0.8333, 0.5008, 0.5512], ["Si", 0.0001, 0.8342, 0.5512], ["Si", 0.0001, 0.3333, 0.5519], ["C", 0.1667, 0.5, 0.537], ["C", 0.3333, 0.8333, 0.537], ["C", 0.1667, 1.0, 0.537], ["C", 0.3333, 0.3333, 0.537], ["C", 0.5, 0.6667, 0.537], ["C", 0.5, 0.1667, 0.537], ["C", 0.6667, 0.5, 0.537], ["C", 0.8333, 0.8333, 0.537], ["C", 0.6667, 1.0, 0.537], ["C", 0.8333, 0.3333, 0.537], ["C", 0.0, 0.6667, 0.537], ["C", 0.0, 0.1667, 0.537], ["Si", 0.1667, 0.5, 0.4951], ["Si", 0.3333, 0.8333, 0.4951], ["Si", 0.1667, 1.0, 0.4951], ["Si", 0.3333, 0.3333, 0.4951], ["Si", 0.5, 0.6667, 0.4951], ["Si", 0.5, 0.1667, 0.4951], ["Si", 0.6667, 0.5, 0.4951], ["Si", 0.8333, 0.8333, 0.4951], ["Si", 0.6667, 1.0, 0.4951], ["Si", 0.8333, 0.3333, 0.4951], ["Si", 0.0, 0.6667, 0.4951], ["Si", 0.0, 0.1667, 0.4951], ["C", 0.1667, 0.6667, 0.4811], ["C", 0.3333, 0.0, 0.4811], ["C", 0.1667, 0.1667, 0.4811], ["C", 0.3333, 0.5, 0.4811], ["C", 0.5, 0.8333, 0.4811], ["C", 0.5, 0.3333, 0.4811], ["C", 0.6667, 0.6667, 0.4811], ["C", 0.8333, 0.0, 0.4811], ["C", 0.6667, 0.1667, 0.4811], ["C", 0.8333, 0.5, 0.4811], ["C", 0.0, 0.8333, 0.4811], ["C", 0.0, 0.3333, 0.4811], ["Si", 0.1667, 0.6667, 0.4393], ["Si", 0.3333, 0.0, 0.4393], ["Si", 0.1667, 0.1667, 0.4393], ["Si", 0.3333, 0.5, 0.4393], ["Si", 0.5, 0.8333, 0.4393], ["Si", 0.5, 0.3333, 0.4393], ["Si", 0.6667, 0.6667, 0.4393], ["Si", 0.8333, 0.0, 0.4393], ["Si", 0.6667, 0.1667, 0.4393], ["Si", 0.8333, 0.5, 0.4393], ["Si", 0.0, 0.8333, 0.4393], ["Si", 0.0, 0.3333, 0.4393], ["C", 1.0, 0.5, 0.4255], ["C", 0.1667, 0.8333, 0.4255], ["C", 0.0, 0.0, 0.4255], ["C", 0.1667, 0.3333, 0.4255], ["C", 0.3333, 0.6667, 0.4255], ["C", 0.3333, 0.1667, 0.4255], ["C", 0.5, 0.5, 0.4255], ["C", 0.6667, 0.8333, 0.4255], ["C", 0.5, 1.0, 0.4255], ["C", 0.6667, 0.3333, 0.4255], ["C", 0.8333, 0.6667, 0.4255], ["C", 0.8333, 0.1667, 0.4255], ["Si", 1.0, 0.5, 0.3836], ["Si", 0.1667, 0.8333, 0.3836], ["Si", 0.0, 0.0, 0.3836], ["Si", 0.1667, 0.3333, 0.3836], ["Si", 0.3333, 0.6667, 0.3836], ["Si", 0.3333, 0.1667, 0.3836], ["Si", 0.5, 0.5, 0.3836], ["Si", 0.6667, 0.8333, 0.3836], ["Si", 0.5, 1.0, 0.3836], ["Si", 0.6667, 0.3333, 0.3836], ["Si", 0.8333, 0.6667, 0.3836], ["Si", 0.8333, 0.1667, 0.3836], ["C", 0.1667, 0.6667, 0.3697], ["C", 0.3333, 0.0, 0.3697], ["C", 0.1667, 0.1667, 0.3697], ["C", 0.3333, 0.5, 0.3697], ["C", 0.5, 0.8333, 0.3697], ["C", 0.5, 0.3333, 0.3697], ["C", 0.6667, 0.6667, 0.3697], ["C", 0.8333, 0.0, 0.3697], ["C", 0.6667, 0.1667, 0.3697], ["C", 0.8333, 0.5, 0.3697], ["C", 0.0, 0.8333, 0.3697], ["C", 0.0, 0.3333, 0.3697], ["H", 0.1667, 0.6667, 0.346], ["H", 0.3333, 0.0, 0.346], ["H", 0.1667, 0.1667, 0.346], ["H", 0.3333, 0.5, 0.346], ["H", 0.5, 0.8333, 0.346], ["H", 0.5, 0.3333, 0.346], ["H", 0.6667, 0.6667, 0.346], ["H", 0.8333, 0.0, 0.346], ["H", 0.6667, 0.1667, 0.346], ["H", 0.8333, 0.5, 0.346], ["H", 0.0, 0.8333, 0.346], ["H", 0.0, 0.3333, 0.346], ["Si", 0.0006, 0.5012, 0.998], ["Si", 0.1786, 0.845, 0.997], ["Si", 0.0026, 0.0033, 0.9976], ["Si", 0.1638, 0.3313, 0.9984], ["Si", 0.3336, 0.6696, 0.9992], ["Si", 0.3351, 0.1699, 0.9993], ["Si", 0.5025, 0.5011, 0.9996], ["Si", 0.6672, 0.8336, 0.9994], ["Si", 0.504, 0.0058, 0.0028], ["Si", 0.6672, 0.3381, 0.0012], ["Si", 0.8347, 0.667, 0.9993], ["Si", 0.8286, 0.168, 0.0005], ["C", 0.1676, 0.6711, 0.0122], ["C", 0.3365, 0.005, 0.0147], ["C", 0.1677, 0.1687, 0.0137], ["C", 0.3336, 0.5009, 0.0122], ["C", 0.501, 0.8344, 0.014], ["C", 0.5005, 0.336, 0.0146], ["C", 0.6684, 0.6687, 0.0139], ["C", 0.8331, 0.0015, 0.0129], ["C", 0.6682, 0.1728, 0.0156], ["C", 0.8359, 0.5025, 0.0141], ["C", 0.004, 0.8353, 0.0115], ["C", 0.9994, 0.334, 0.0133], ["Si", 0.1665, 0.6678, 0.0546], ["Si", 0.333, 0.0006, 0.0558], ["Si", 0.1666, 0.167, 0.0551], ["Si", 0.3332, 0.4997, 0.0549], ["Si", 0.5, 0.8329, 0.0557], ["Si", 0.4997, 0.3336, 0.0558], ["Si", 0.6671, 0.667, 0.0555], ["Si", 0.8337, 0.0002, 0.055], ["Si", 0.6672, 0.1683, 0.0565], ["Si", 0.8342, 0.5006, 0.0555], ["Si", 0.0012, 0.8336, 0.0544], ["Si", 0.0, 0.3333, 0.0551], ["C", 0.1667, 0.5, 0.0695], ["C", 0.3333, 0.8333, 0.0695], ["C", 0.1667, 1.0, 0.0695], ["C", 0.3333, 0.3333, 0.0695], ["C", 0.5, 0.6667, 0.0695], ["C", 0.5, 0.1667, 0.0695], ["C", 0.6667, 0.5, 0.0695], ["C", 0.8333, 0.8333, 0.0695], ["C", 0.6667, 1.0, 0.0695], ["C", 0.8333, 0.3333, 0.0695], ["C", 0.0, 0.6667, 0.0695], ["C", 0.0, 0.1667, 0.0695], ["Si", 0.1667, 0.5, 0.1115], ["Si", 0.3333, 0.8333, 0.1115], ["Si", 0.1667, 1.0, 0.1115], ["Si", 0.3333, 0.3333, 0.1115], ["Si", 0.5, 0.6667, 0.1115], ["Si", 0.5, 0.1667, 0.1115], ["Si", 0.6667, 0.5, 0.1115], ["Si", 0.8333, 0.8333, 0.1115], ["Si", 0.6667, 1.0, 0.1115], ["Si", 0.8333, 0.3333, 0.1115], ["Si", 0.0, 0.6667, 0.1115], ["Si", 0.0, 0.1667, 0.1115], ["C", 0.1667, 0.6667, 0.1254], ["C", 0.3333, 0.0, 0.1254], ["C", 0.1667, 0.1667, 0.1254], ["C", 0.3333, 0.5, 0.1254], ["C", 0.5, 0.8333, 0.1254], ["C", 0.5, 0.3333, 0.1254], ["C", 0.6667, 0.6667, 0.1254], ["C", 0.8333, 0.0, 0.1254], ["C", 0.6667, 0.1667, 0.1254], ["C", 0.8333, 0.5, 0.1254], ["C", 0.0, 0.8333, 0.1254], ["C", 0.0, 0.3333, 0.1254], ["Si", 0.1667, 0.6667, 0.1672], ["Si", 0.3333, 0.0, 0.1672], ["Si", 0.1667, 0.1667, 0.1672], ["Si", 0.3333, 0.5, 0.1672], ["Si", 0.5, 0.8333, 0.1672], ["Si", 0.5, 0.3333, 0.1672], ["Si", 0.6667, 0.6667, 0.1672], ["Si", 0.8333, 0.0, 0.1672], ["Si", 0.6667, 0.1667, 0.1672], ["Si", 0.8333, 0.5, 0.1672], ["Si", 0.0, 0.8333, 0.1672], ["Si", 0.0, 0.3333, 0.1672], ["C", 1.0, 0.5, 0.181], ["C", 0.1667, 0.8333, 0.181], ["C", 0.0, 0.0, 0.181], ["C", 0.1667, 0.3333, 0.181], ["C", 0.3333, 0.6667, 0.181], ["C", 0.3333, 0.1667, 0.181], ["C", 0.5, 0.5, 0.181], ["C", 0.6667, 0.8333, 0.181], ["C", 0.5, 1.0, 0.181], ["C", 0.6667, 0.3333, 0.181], ["C", 0.8333, 0.6667, 0.181], ["C", 0.8333, 0.1667, 0.181], ["Si", 1.0, 0.5, 0.2229], ["Si", 0.1667, 0.8333, 0.2229], ["Si", 0.0, 0.0, 0.2229], ["Si", 0.1667, 0.3333, 0.2229], ["Si", 0.3333, 0.6667, 0.2229], ["Si", 0.3333, 0.1667, 0.2229], ["Si", 0.5, 0.5, 0.2229], ["Si", 0.6667, 0.8333, 0.2229], ["Si", 0.5, 1.0, 0.2229], ["Si", 0.6667, 0.3333, 0.2229], ["Si", 0.8333, 0.6667, 0.2229], ["Si", 0.8333, 0.1667, 0.2229], ["C", 0.1667, 0.6667, 0.2369], ["C", 0.3333, 0.0, 0.2369], ["C", 0.1667, 0.1667, 0.2369], ["C", 0.3333, 0.5, 0.2369], ["C", 0.5, 0.8333, 0.2369], ["C", 0.5, 0.3333, 0.2369], ["C", 0.6667, 0.6667, 0.2369], ["C", 0.8333, 0.0, 0.2369], ["C", 0.6667, 0.1667, 0.2369], ["C", 0.8333, 0.5, 0.2369], ["C", 0.0, 0.8333, 0.2369], ["C", 0.0, 0.3333, 0.2369], ["H", 0.1667, 0.6667, 0.2606], ["H", 0.3333, 0.0, 0.2606], ["H", 0.1667, 0.1667, 0.2606], ["H", 0.3333, 0.5, 0.2606], ["H", 0.5, 0.8333, 0.2606], ["H", 0.5, 0.3333, 0.2606], ["H", 0.6667, 0.6667, 0.2606], ["H", 0.8333, 0.0, 0.2606], ["H", 0.6667, 0.1667, 0.2606], ["H", 0.8333, 0.5, 0.2606], ["H", 0.0, 0.8333, 0.2606], ["H", 0.0, 0.3333, 0.2606], ["O", 0.3547, 0.868, 0.7939], ["In", 0.7931, 0.9701, 0.6701], ["O", 0.5098, 0.2421, 0.6969], ["In", 0.9829, 0.3315, 0.9356], ["O", 0.7146, 0.4144, 0.7855], ["O", 0.7726, 0.7532, 0.8058], ["O", 0.1562, 0.2198, 0.8337], ["O", 0.5881, 0.5126, 0.7427], ["O", 0.1121, 0.609, 0.6943], ["O", 0.3169, 0.8188, 0.9161], ["O", 0.9881, 0.5036, 0.6432], ["O", 0.2626, 0.666, 0.8561], ["O", 0.9726, 0.6244, 0.8229], ["O", 0.3385, 0.1717, 0.9636], ["In", 0.7742, 0.635, 0.7682], ["O", 0.9076, 0.642, 0.8807], ["O", 0.3891, 0.4669, 0.8369], ["Si", 0.3591, 0.5085, 0.6613], ["O", 0.6443, 0.8345, 0.641], ["In", 0.3441, 0.872, 0.8419], ["O", 0.2031, 0.5281, 0.9142], ["O", 0.0335, 0.3394, 0.7402], ["O", 0.9948, 0.1567, 0.9127], ["O", 0.3835, 0.2448, 0.8062], ["O", 0.6766, 0.3838, 0.8634], ["Si", 0.8832, 0.0193, 0.8923], ["In", 0.5621, 0.6846, 0.8304], ["O", 0.4429, 0.094, 0.8548], ["O", 0.6888, 0.6431, 0.8604], ["Si", 0.0733, 0.2882, 0.7712], ["O", 0.8092, 0.1479, 0.6439], ["O", 0.6618, 0.822, 0.9633], ["In", 0.5908, 0.2936, 0.8218], ["O", 0.5244, 0.4985, 0.9633], ["O", 0.2148, 0.1225, 0.6992], ["O", 0.4941, 0.5227, 0.6408], ["Si", 0.3175, 0.9617, 0.9312], ["O", 0.7989, 0.0864, 0.8732], ["O", 0.1704, 0.9344, 0.832], ["In", 0.5392, 0.0044, 0.7371], ["O", 0.488, 0.7055, 0.9159], ["O", 0.668, 0.336, 0.6423], ["O", 0.4841, 0.9953, 0.6422], ["O", 0.7594, 0.2604, 0.9185], ["O", 0.0382, 0.3855, 0.8676], ["O", 0.1798, 0.8189, 0.6411], ["Si", 0.6684, 0.0193, 0.8169], ["In", 0.2746, 0.0182, 0.7867], ["In", 0.956, 0.2147, 0.8401], ["O", 0.8235, 0.0201, 0.8199], ["O", 0.8452, 0.6913, 0.6427], ["In", 0.2283, 0.0951, 0.868], ["O", 0.6039, 0.9835, 0.6934], ["O", 0.3002, 0.9018, 0.7025], ["O", 0.7412, 0.2154, 0.7346], ["O", 0.9852, 0.8233, 0.6956], ["O", 0.3366, 0.6764, 0.9633], ["O", 0.9252, 0.5949, 0.7491], ["In", 0.6365, 0.1604, 0.881], ["O", 0.9858, 0.3247, 0.7967], ["Si", 0.6416, 0.8395, 0.9286], ["O", 0.22, 0.8787, 0.9616], ["Si", 0.7278, 0.539, 0.8807], ["In", 0.1659, 0.9548, 0.6693], ["O", 0.1508, 0.3224, 0.9621], ["Si", 0.8368, 0.6921, 0.6785], ["O", 0.9027, 0.1002, 0.7085], ["O", 0.0069, 0.0072, 0.9625], ["O", 0.4879, 0.1009, 0.9218], ["O", 0.4623, 0.1241, 0.7593], ["O", 0.6636, 0.3517, 0.9643], ["O", 0.0176, 0.1155, 0.7669], ["In", 0.9288, 0.7913, 0.8422], ["In", 0.8099, 0.9398, 0.7782], ["O", 0.8002, 0.1696, 0.9644], ["Si", 0.6436, 0.1217, 0.9415], ["In", 0.0449, 0.5782, 0.8627], ["In", 0.2573, 0.4443, 0.8774], ["O", 0.9945, 0.9956, 0.6454], ["O", 0.7776, 0.8633, 0.9082], ["In", 0.0239, 0.9991, 0.7271], ["O", 0.1165, 0.9103, 0.7554], ["O", 0.4493, 0.7809, 0.7435], ["In", 0.6393, 0.1718, 0.6689], ["O", 0.6651, 0.5028, 0.9141], ["O", 0.4426, 0.6651, 0.7933], ["Si", 0.2951, 0.3312, 0.8141], ["O", 0.7936, 0.8199, 0.7429], ["O", 0.6986, 0.1758, 0.8289], ["O", 0.1891, 0.6316, 0.766], ["O", 0.4033, 0.6329, 0.6886], ["Si", 0.8924, 0.2449, 0.7187], ["O", 0.5555, 0.8839, 0.8377], ["O", 0.3309, 0.6467, 0.6404], ["Si", 0.3675, 0.2445, 0.683], ["In", 0.1302, 0.7408, 0.7298], ["Si", 0.6666, 0.4966, 0.9498], ["In", 0.381, 0.8102, 0.6729], ["Si", 0.33, 0.6812, 0.9279], ["O", 0.3749, 0.3964, 0.6865], ["In", 0.6053, 0.3256, 0.7414], ["O", 0.836, 0.5438, 0.6877], ["O", 0.8093, 0.6392, 0.9632], ["O", 0.7168, 0.734, 0.688], ["Si", 0.9628, 0.5042, 0.6783], ["O", 0.2837, 0.279, 0.8937], ["O", 0.6474, 0.9976, 0.7811], ["In", 0.9716, 0.5107, 0.7858], ["O", 0.8934, 0.3344, 0.6895], ["O", 0.3376, 0.173, 0.6476], ["O", 0.5228, 0.0225, 0.9675], ["O", 0.2143, 0.0007, 0.9106], ["In", 0.1765, 0.1604, 0.9361], ["O", 0.2055, 0.3755, 0.6446], ["O", 0.9809, 0.9809, 0.8688], ["O", 0.2413, 0.3631, 0.7823], ["In", 0.5535, 0.6635, 0.7208], ["O", 0.6405, 0.9873, 0.9223], ["O", 0.9974, 0.4946, 0.9624], ["Si", 0.3593, 0.7318, 0.776]]}, "structure_after_r2scan": {"lattice_angstrom": [[9.228, 5.328, 0.0], [-9.228, 5.328, 0.0], [0.0, 0.0, 45.182]], "sites_fractional": [["Si", 0.9972, 0.4995, 0.6073], ["Si", 0.1697, 0.8307, 0.6059], ["Si", 0.9954, 0.0013, 0.6068], ["Si", 0.172, 0.3401, 0.6083], ["Si", 0.3324, 0.6625, 0.6044], ["Si", 0.3371, 0.1712, 0.6081], ["Si", 0.5013, 0.5046, 0.6051], ["Si", 0.6629, 0.832, 0.6061], ["Si", 0.4961, 0.9963, 0.6064], ["Si", 0.6669, 0.3338, 0.6072], ["Si", 0.8344, 0.6697, 0.607], ["Si", 0.8286, 0.1633, 0.6078], ["C", 0.1649, 0.6637, 0.5924], ["C", 0.3327, 0.0028, 0.5931], ["C", 0.1677, 0.1689, 0.595], ["C", 0.3332, 0.4988, 0.5909], ["C", 0.4969, 0.832, 0.5919], ["C", 0.5003, 0.335, 0.5935], ["C", 0.669, 0.6684, 0.5923], ["C", 0.8314, 0.0001, 0.5926], ["C", 0.6645, 0.1654, 0.5931], ["C", 0.8329, 0.5018, 0.5933], ["C", 0.0024, 0.8359, 0.5936], ["C", 0.9995, 0.3323, 0.5948], ["Si", 0.166, 0.6658, 0.5507], ["Si", 0.3333, 0.0011, 0.551], ["Si", 0.1672, 0.1673, 0.5516], ["Si", 0.3329, 0.4994, 0.5501], ["Si", 0.4996, 0.8332, 0.5505], ["Si", 0.4997, 0.3331, 0.5511], ["Si", 0.6673, 0.6669, 0.5507], ["Si", 0.8329, 0.0001, 0.5509], ["Si", 0.6663, 0.1662, 0.5512], ["Si", 0.8331, 0.5003, 0.5512], ["Si", 0.0004, 0.8338, 0.5512], ["Si", 0.0, 0.3329, 0.5518], ["C", 0.1667, 0.5, 0.537], ["C", 0.3333, 0.8333, 0.537], ["C", 0.1667, 1.0, 0.537], ["C", 0.3333, 0.3333, 0.537], ["C", 0.5, 0.6667, 0.537], ["C", 0.5, 0.1667, 0.537], ["C", 0.6667, 0.5, 0.537], ["C", 0.8333, 0.8333, 0.537], ["C", 0.6667, 1.0, 0.537], ["C", 0.8333, 0.3333, 0.537], ["C", 0.0, 0.6667, 0.537], ["C", 0.0, 0.1667, 0.537], ["Si", 0.1667, 0.5, 0.4951], ["Si", 0.3333, 0.8333, 0.4951], ["Si", 0.1667, 1.0, 0.4951], ["Si", 0.3333, 0.3333, 0.4951], ["Si", 0.5, 0.6667, 0.4951], ["Si", 0.5, 0.1667, 0.4951], ["Si", 0.6667, 0.5, 0.4951], ["Si", 0.8333, 0.8333, 0.4951], ["Si", 0.6667, 1.0, 0.4951], ["Si", 0.8333, 0.3333, 0.4951], ["Si", 0.0, 0.6667, 0.4951], ["Si", 0.0, 0.1667, 0.4951], ["C", 0.1667, 0.6667, 0.4811], ["C", 0.3333, 0.0, 0.4811], ["C", 0.1667, 0.1667, 0.4811], ["C", 0.3333, 0.5, 0.4811], ["C", 0.5, 0.8333, 0.4811], ["C", 0.5, 0.3333, 0.4811], ["C", 0.6667, 0.6667, 0.4811], ["C", 0.8333, 0.0, 0.4811], ["C", 0.6667, 0.1667, 0.4811], ["C", 0.8333, 0.5, 0.4811], ["C", 0.0, 0.8333, 0.4811], ["C", 0.0, 0.3333, 0.4811], ["Si", 0.1667, 0.6667, 0.4393], ["Si", 0.3333, 0.0, 0.4393], ["Si", 0.1667, 0.1667, 0.4393], ["Si", 0.3333, 0.5, 0.4393], ["Si", 0.5, 0.8333, 0.4393], ["Si", 0.5, 0.3333, 0.4393], ["Si", 0.6667, 0.6667, 0.4393], ["Si", 0.8333, 0.0, 0.4393], ["Si", 0.6667, 0.1667, 0.4393], ["Si", 0.8333, 0.5, 0.4393], ["Si", 0.0, 0.8333, 0.4393], ["Si", 0.0, 0.3333, 0.4393], ["C", 1.0, 0.5, 0.4255], ["C", 0.1667, 0.8333, 0.4255], ["C", 0.0, 0.0, 0.4255], ["C", 0.1667, 0.3333, 0.4255], ["C", 0.3333, 0.6667, 0.4255], ["C", 0.3333, 0.1667, 0.4255], ["C", 0.5, 0.5, 0.4255], ["C", 0.6667, 0.8333, 0.4255], ["C", 0.5, 1.0, 0.4255], ["C", 0.6667, 0.3333, 0.4255], ["C", 0.8333, 0.6667, 0.4255], ["C", 0.8333, 0.1667, 0.4255], ["Si", 1.0, 0.5, 0.3836], ["Si", 0.1667, 0.8333, 0.3836], ["Si", 0.0, 0.0, 0.3836], ["Si", 0.1667, 0.3333, 0.3836], ["Si", 0.3333, 0.6667, 0.3836], ["Si", 0.3333, 0.1667, 0.3836], ["Si", 0.5, 0.5, 0.3836], ["Si", 0.6667, 0.8333, 0.3836], ["Si", 0.5, 1.0, 0.3836], ["Si", 0.6667, 0.3333, 0.3836], ["Si", 0.8333, 0.6667, 0.3836], ["Si", 0.8333, 0.1667, 0.3836], ["C", 0.1667, 0.6667, 0.3697], ["C", 0.3333, 0.0, 0.3697], ["C", 0.1667, 0.1667, 0.3697], ["C", 0.3333, 0.5, 0.3697], ["C", 0.5, 0.8333, 0.3697], ["C", 0.5, 0.3333, 0.3697], ["C", 0.6667, 0.6667, 0.3697], ["C", 0.8333, 0.0, 0.3697], ["C", 0.6667, 0.1667, 0.3697], ["C", 0.8333, 0.5, 0.3697], ["C", 0.0, 0.8333, 0.3697], ["C", 0.0, 0.3333, 0.3697], ["H", 0.1667, 0.6667, 0.346], ["H", 0.3333, 0.0, 0.346], ["H", 0.1667, 0.1667, 0.346], ["H", 0.3333, 0.5, 0.346], ["H", 0.5, 0.8333, 0.346], ["H", 0.5, 0.3333, 0.346], ["H", 0.6667, 0.6667, 0.346], ["H", 0.8333, 0.0, 0.346], ["H", 0.6667, 0.1667, 0.346], ["H", 0.8333, 0.5, 0.346], ["H", 0.0, 0.8333, 0.346], ["H", 0.0, 0.3333, 0.346], ["Si", 0.9994, 0.4978, 0.9984], ["Si", 0.175, 0.839, 0.9983], ["Si", 0.0006, 0.9992, 0.9982], ["Si", 0.164, 0.3289, 0.9987], ["Si", 0.3318, 0.666, 0.9996], ["Si", 0.3347, 0.1625, 0.9994], ["Si", 0.5014, 0.4975, 0.9998], ["Si", 0.6656, 0.8305, 0.9999], ["Si", 0.5011, 0.0015, 0.0028], ["Si", 0.6663, 0.3338, 0.0018], ["Si", 0.8328, 0.6633, 0.9997], ["Si", 0.8267, 0.1637, 0.0013], ["C", 0.166, 0.6668, 0.0126], ["C", 0.335, 0.0002, 0.0151], ["C", 0.1684, 0.1657, 0.0131], ["C", 0.333, 0.4983, 0.0121], ["C", 0.4996, 0.8317, 0.0137], ["C", 0.4983, 0.3312, 0.0142], ["C", 0.6668, 0.6657, 0.0138], ["C", 0.8319, 0.9982, 0.0131], ["C", 0.6659, 0.1681, 0.0156], ["C", 0.8347, 0.4992, 0.0141], ["C", 0.0015, 0.8315, 0.0118], ["C", 0.9985, 0.3303, 0.0131], ["Si", 0.1661, 0.667, 0.055], ["Si", 0.3331, 1.0, 0.0561], ["Si", 0.167, 0.1665, 0.055], ["Si", 0.3332, 0.4993, 0.055], ["Si", 0.4997, 0.8326, 0.0557], ["Si", 0.4992, 0.3327, 0.0558], ["Si", 0.6668, 0.6665, 0.0555], ["Si", 0.8333, 0.9996, 0.0553], ["Si", 0.6666, 0.1674, 0.0566], ["Si", 0.8341, 0.5001, 0.0557], ["Si", 0.0005, 0.8327, 0.0547], ["Si", 0.9998, 0.3327, 0.0553], ["C", 0.1667, 0.5, 0.0695], ["C", 0.3333, 0.8333, 0.0695], ["C", 0.1667, 1.0, 0.0695], ["C", 0.3333, 0.3333, 0.0695], ["C", 0.5, 0.6667, 0.0695], ["C", 0.5, 0.1667, 0.0695], ["C", 0.6667, 0.5, 0.0695], ["C", 0.8333, 0.8333, 0.0695], ["C", 0.6667, 1.0, 0.0695], ["C", 0.8333, 0.3333, 0.0695], ["C", 0.0, 0.6667, 0.0695], ["C", 0.0, 0.1667, 0.0695], ["Si", 0.1667, 0.5, 0.1115], ["Si", 0.3333, 0.8333, 0.1115], ["Si", 0.1667, 1.0, 0.1115], ["Si", 0.3333, 0.3333, 0.1115], ["Si", 0.5, 0.6667, 0.1115], ["Si", 0.5, 0.1667, 0.1115], ["Si", 0.6667, 0.5, 0.1115], ["Si", 0.8333, 0.8333, 0.1115], ["Si", 0.6667, 1.0, 0.1115], ["Si", 0.8333, 0.3333, 0.1115], ["Si", 0.0, 0.6667, 0.1115], ["Si", 0.0, 0.1667, 0.1115], ["C", 0.1667, 0.6667, 0.1254], ["C", 0.3333, 0.0, 0.1254], ["C", 0.1667, 0.1667, 0.1254], ["C", 0.3333, 0.5, 0.1254], ["C", 0.5, 0.8333, 0.1254], ["C", 0.5, 0.3333, 0.1254], ["C", 0.6667, 0.6667, 0.1254], ["C", 0.8333, 0.0, 0.1254], ["C", 0.6667, 0.1667, 0.1254], ["C", 0.8333, 0.5, 0.1254], ["C", 0.0, 0.8333, 0.1254], ["C", 0.0, 0.3333, 0.1254], ["Si", 0.1667, 0.6667, 0.1672], ["Si", 0.3333, 0.0, 0.1672], ["Si", 0.1667, 0.1667, 0.1672], ["Si", 0.3333, 0.5, 0.1672], ["Si", 0.5, 0.8333, 0.1672], ["Si", 0.5, 0.3333, 0.1672], ["Si", 0.6667, 0.6667, 0.1672], ["Si", 0.8333, 0.0, 0.1672], ["Si", 0.6667, 0.1667, 0.1672], ["Si", 0.8333, 0.5, 0.1672], ["Si", 0.0, 0.8333, 0.1672], ["Si", 0.0, 0.3333, 0.1672], ["C", 1.0, 0.5, 0.181], ["C", 0.1667, 0.8333, 0.181], ["C", 0.0, 0.0, 0.181], ["C", 0.1667, 0.3333, 0.181], ["C", 0.3333, 0.6667, 0.181], ["C", 0.3333, 0.1667, 0.181], ["C", 0.5, 0.5, 0.181], ["C", 0.6667, 0.8333, 0.181], ["C", 0.5, 1.0, 0.181], ["C", 0.6667, 0.3333, 0.181], ["C", 0.8333, 0.6667, 0.181], ["C", 0.8333, 0.1667, 0.181], ["Si", 1.0, 0.5, 0.2229], ["Si", 0.1667, 0.8333, 0.2229], ["Si", 0.0, 0.0, 0.2229], ["Si", 0.1667, 0.3333, 0.2229], ["Si", 0.3333, 0.6667, 0.2229], ["Si", 0.3333, 0.1667, 0.2229], ["Si", 0.5, 0.5, 0.2229], ["Si", 0.6667, 0.8333, 0.2229], ["Si", 0.5, 1.0, 0.2229], ["Si", 0.6667, 0.3333, 0.2229], ["Si", 0.8333, 0.6667, 0.2229], ["Si", 0.8333, 0.1667, 0.2229], ["C", 0.1667, 0.6667, 0.2369], ["C", 0.3333, 0.0, 0.2369], ["C", 0.1667, 0.1667, 0.2369], ["C", 0.3333, 0.5, 0.2369], ["C", 0.5, 0.8333, 0.2369], ["C", 0.5, 0.3333, 0.2369], ["C", 0.6667, 0.6667, 0.2369], ["C", 0.8333, 0.0, 0.2369], ["C", 0.6667, 0.1667, 0.2369], ["C", 0.8333, 0.5, 0.2369], ["C", 0.0, 0.8333, 0.2369], ["C", 0.0, 0.3333, 0.2369], ["H", 0.1667, 0.6667, 0.2606], ["H", 0.3333, 0.0, 0.2606], ["H", 0.1667, 0.1667, 0.2606], ["H", 0.3333, 0.5, 0.2606], ["H", 0.5, 0.8333, 0.2606], ["H", 0.5, 0.3333, 0.2606], ["H", 0.6667, 0.6667, 0.2606], ["H", 0.8333, 0.0, 0.2606], ["H", 0.6667, 0.1667, 0.2606], ["H", 0.8333, 0.5, 0.2606], ["H", 0.0, 0.8333, 0.2606], ["H", 0.0, 0.3333, 0.2606], ["O", 0.3647, 0.8515, 0.7941], ["In", 0.7894, 0.9673, 0.6709], ["O", 0.5128, 0.2319, 0.6973], ["In", 0.9818, 0.3242, 0.9372], ["O", 0.7284, 0.4064, 0.7865], ["O", 0.7837, 0.7389, 0.8064], ["O", 0.167, 0.2007, 0.8341], ["O", 0.5948, 0.4949, 0.7437], ["O", 0.1246, 0.6223, 0.6929], ["O", 0.3277, 0.8331, 0.9186], ["O", 0.9915, 0.5004, 0.6433], ["O", 0.2773, 0.6565, 0.8576], ["O", 0.99, 0.6125, 0.8267], ["O", 0.3374, 0.1478, 0.9629], ["In", 0.7852, 0.6239, 0.7679], ["O", 0.9161, 0.6286, 0.883], ["O", 0.3996, 0.4521, 0.8386], ["Si", 0.3562, 0.4999, 0.6606], ["O", 0.6499, 0.8277, 0.6414], ["In", 0.3546, 0.8606, 0.8427], ["O", 0.1977, 0.5386, 0.913], ["O", 0.0433, 0.3284, 0.7415], ["O", 0.9937, 0.1464, 0.9135], ["O", 0.3962, 0.2352, 0.8068], ["O", 0.6854, 0.3734, 0.8642], ["Si", 0.8858, 0.0078, 0.8932], ["In", 0.5746, 0.6728, 0.8318], ["O", 0.4502, 0.0822, 0.8556], ["O", 0.7027, 0.6343, 0.8613], ["Si", 0.0825, 0.2761, 0.7723], ["O", 0.8095, 0.1463, 0.6441], ["O", 0.6577, 0.8203, 0.9636], ["In", 0.6022, 0.2848, 0.8224], ["O", 0.5223, 0.4898, 0.9632], ["O", 0.2208, 0.1081, 0.6986], ["O", 0.4926, 0.516, 0.6408], ["Si", 0.3299, 0.9775, 0.9361], ["O", 0.8045, 0.0755, 0.8731], ["O", 0.1806, 0.9228, 0.8334], ["In", 0.539, 0.9822, 0.7368], ["O", 0.4838, 0.7048, 0.9161], ["O", 0.6651, 0.3315, 0.6429], ["O", 0.4815, 0.9862, 0.6428], ["O", 0.7694, 0.2604, 0.9182], ["O", 0.0538, 0.3758, 0.8668], ["O", 0.1836, 0.8235, 0.6423], ["Si", 0.6775, 0.0084, 0.8168], ["In", 0.2877, 0.0072, 0.788], ["In", 0.9697, 0.1991, 0.8413], ["O", 0.8326, 0.0093, 0.82], ["O", 0.8469, 0.6877, 0.6433], ["In", 0.2381, 0.0878, 0.8699], ["O", 0.6137, 0.981, 0.6931], ["O", 0.3351, 0.8866, 0.7118], ["O", 0.7497, 0.2068, 0.7339], ["O", 0.9861, 0.8224, 0.6937], ["O", 0.3322, 0.6696, 0.9636], ["O", 0.943, 0.5856, 0.7514], ["In", 0.6429, 0.1487, 0.8817], ["O", 0.9945, 0.3106, 0.7979], ["Si", 0.6387, 0.8374, 0.929], ["O", 0.214, 0.8691, 0.9629], ["Si", 0.7367, 0.5271, 0.8819], ["In", 0.1384, 0.9618, 0.6632], ["O", 0.1538, 0.3196, 0.962], ["Si", 0.8364, 0.6826, 0.679], ["O", 0.912, 0.0933, 0.7088], ["O", 0.0034, 0.0025, 0.963], ["O", 0.4996, 0.1129, 0.9217], ["O", 0.4773, 0.112, 0.7616], ["O", 0.6628, 0.3431, 0.9644], ["O", 0.0286, 0.1043, 0.7677], ["In", 0.9398, 0.7772, 0.8435], ["In", 0.82, 0.9264, 0.7788], ["O", 0.7957, 0.1643, 0.9649], ["Si", 0.6464, 0.1255, 0.9419], ["In", 0.0617, 0.5699, 0.8682], ["In", 0.2717, 0.4476, 0.8795], ["O", 0.9859, 0.0021, 0.6438], ["O", 0.7728, 0.8543, 0.9089], ["In", 0.035, 0.9859, 0.7282], ["O", 0.1321, 0.9013, 0.7565], ["O", 0.4694, 0.7581, 0.7457], ["In", 0.6385, 0.1632, 0.6681], ["O", 0.6662, 0.4921, 0.9145], ["O", 0.4473, 0.6449, 0.7964], ["Si", 0.306, 0.3189, 0.8153], ["O", 0.8225, 0.8132, 0.744], ["O", 0.7035, 0.1629, 0.8287], ["O", 0.2019, 0.6133, 0.7675], ["O", 0.3924, 0.6174, 0.6887], ["Si", 0.9041, 0.239, 0.719], ["O", 0.5655, 0.8729, 0.8376], ["O", 0.3295, 0.641, 0.6405], ["Si", 0.3726, 0.2349, 0.6829], ["In", 0.1471, 0.7292, 0.7331], ["Si", 0.6657, 0.4889, 0.9503], ["In", 0.3656, 0.7981, 0.6733], ["Si", 0.328, 0.6872, 0.9286], ["O", 0.3796, 0.388, 0.6869], ["In", 0.6163, 0.3093, 0.7426], ["O", 0.8445, 0.5389, 0.6886], ["O", 0.8064, 0.6324, 0.9635], ["O", 0.71, 0.711, 0.6902], ["Si", 0.9737, 0.5042, 0.6785], ["O", 0.2854, 0.2751, 0.8949], ["O", 0.6575, 0.9844, 0.7808], ["In", 0.984, 0.5005, 0.789], ["O", 0.9196, 0.3404, 0.6909], ["O", 0.3374, 0.1695, 0.6471], ["O", 0.5135, 0.0209, 0.9667], ["O", 0.2219, 0.0038, 0.9129], ["In", 0.1741, 0.1536, 0.9371], ["O", 0.2045, 0.3676, 0.6446], ["O", 0.9849, 0.9675, 0.8703], ["O", 0.2503, 0.3511, 0.7836], ["In", 0.5345, 0.6198, 0.7193], ["O", 0.6423, 0.9882, 0.9224], ["O", 0.9968, 0.49, 0.9627], ["Si", 0.3727, 0.7141, 0.7771]]}, "definitions": "The barrier for holes is the channel's valence edge less the insulator's, and that for electrons is the insulator's conduction edge less the channel's. By our own rule, the glass's valence edge passes over one filled level for every 20 anions, which in oxides usually puts it 0.2 to 0.7 eV under the highest, and with nitrogen can put it further. Its conduction edge passes over up to as many empty levels that are spread over fewer than ten atoms.", "run_times": ["r²SCAN and HSE06 on the channel's crystal (8 atoms): 8 s on 16 vCPUs (Intel Xeon).", "melt, quench and vibrations of the glass with PET-MAD, 6 runs (116 atoms): 1,939 to 2,180 s each on 4 vCPUs (AMD EPYC).", "r²SCAN relaxation of the glass in the DFT code, 6 runs (116 atoms): 152 to 757 s each on 16 vCPUs (AMD EPYC, Intel Xeon).", "levels of the glass in the DFT code, once with HSE06 and twice with dielectric-dependent PBE0, 6 runs (116 atoms): 244 to 493 s each on 16 vCPUs (AMD EPYC, Intel Xeon).", "melt and quench of the insulator on the channel with PET-MAD, 10 runs (288 atoms): 584 to 1,911 s each on 16 vCPUs (AMD EPYC, Intel Xeon).", "r²SCAN relaxation of the stack in the DFT code, 10 runs (384 atoms): 197 to 562 s each on 16 vCPUs (AMD EPYC, Intel Xeon)."]}